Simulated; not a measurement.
{"formula": "SrCaMnGaO5", "space_group": "C2", "property": "band gap", "method": {"name": "HSE06, without phonons or spin–orbit coupling", "program": "dft", "known_error": "In our tests on 44 magnetic insulators of 3d metals, HSE06 missed the measured gap, mostly an edge of absorption, by 0.7 eV on average, and was usually too wide."}, "notes": ["The least direct gap is taken within one spin.", "HSE06's band edges were sought on its k-mesh, at points where the ground state's bands lie at or near their edges, and where its own levels pointed to a narrower gap. So a place that symmetry doesn't fix is usually taken from those bands, and is only rough.", "Excitations within a partly filled d shell can absorb light far below this gap.", "Coordinates of k are in the reciprocal axes of the conventional cell.", "The remaining notes are on the crystal's structure and ground state.", "r²SCAN+U can choose the wrong magnetic order, or give one to a crystal that really has none."], "caution": "The crystal's structure or ground state is in some doubt; see the notes after the results.", "values": {"band_gap_eV": 2.76, "gap_type": "indirect", "valence_top_at": "zone-boundary point k = (1, 0, −0.5)", "conduction_bottom_at": "Γ", "least_direct_gap_eV": 2.99, "least_direct_gap_at": "near k = (0.45, 0, 0)", "sizes_of_the_largest_moments_within_atomic_spheres_μB": {"Mn": 3.25}}, "structure": {"cell": {"a": 16.668, "b": 5.318, "c": 5.486, "beta": 108.98}, "sites": [["Sr", "4c", 0.1153, 0, 0.0989], ["Ca", "4c", 0.1075, 0.5091, 0.6303], ["Mn", "2a", 0, 0.497, 0], ["Mn", "2b", 0, 0.9973, 0.5], ["Ga", "4c", 0.2498, 0.0369, 0.6825], ["O", "4c", 0.0076, 0.2517, 0.2631], ["O", "4c", 0.0076, 0.7443, 0.258], ["O", "4c", 0.1441, 0.9514, 0.6841], ["O", "4c", 0.1464, 0.4844, 0.076], ["O", "4c", 0.2398, 0.3871, 0.6173]], "relaxed_in": "r²SCAN+U (U = 1.7 eV on Mn)", "starting_structure": "a calculated one from the Materials Project"}, "ground_state": {"method": "r²SCAN+U", "program": "dft", "energy_above_hull_meV_per_atom": 0, "band_gap_eV": 1.33, "magnetic_order": "ferrimagnetic"}, "notes_on_the_results": {"notes": ["Both edges belong to the spin of the negative moments.", "The remaining notes are on the crystal's structure and ground state.", "Its opposed Mn moments are equal, as in an antiferromagnet, and it counts as ferrimagnetic only because no symmetry relates their sites.", "Against the structure on which the magnetic orders were first compared, the lowest one's relaxation strains the crystal by up to 2.4% and shifts atoms by up to 0.05 Å."]}, "run_times": {"this_property": ["HSE06 single point with band energies (18 atoms, 32 k-points, bands at 5 k-points, spin-polarised): 88 s on 16 vCPUs (AMD EPYC)."]}}